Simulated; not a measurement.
{"formula": "YbReSi2O7", "space_group": "C2", "property": "effective masses", "method": {"name": "r²SCAN without spin–orbit coupling or phonons, as the bare bands' conductivity masses, averaged over each edge's carriers at 300 K", "program": "The DFT code and BoltzTraP2 26.3.1"}, "notes": ["A carrier's mass is the harmonic mean over directions.", "The distance to the next band is the least at one k-point, among the states within 0.1 eV of the edge.", "The moments are held in their order, which a real crystal may have lost at 300 K. Another order, even of nearly the same energy, can halve or double a heavy mass.", "Values are capped at 50 mₑ. A heavier mass is only rough, and the interpolation's noise can make it far too light.", "The remaining notes are on the crystal's structure and ground state.", "r²SCAN binds trivalent Yb too weakly, by about 0.6 eV for each Yb atom beyond its usual error, and divalent YbCl₂ by 0.4, in our tests against measurement. It also puts Yb's filled 4f levels too high, which narrows the gap of a compound of divalent Yb or closes it.", "The ground state's two gaps alone don't show whether spin–orbit coupling has inverted the bands.", "Beside the open 4f shell of trivalent Ce, Eu or Yb, the gap in r²SCAN usually opens at the 4f levels, and was 4 to 8 times too narrow in our tests on five oxides.", "With spin–orbit coupling a gap in r²SCAN is usually too narrow, unless the bands are inverted, so it needn't be nearer the real one than the gap without.", "The magnetic orders were compared without spin–orbit coupling, which is strong on Re, and can change which is lowest.", "r²SCAN can choose the wrong magnetic order, or give one to a crystal that really has none."], "caution": "Some of these results are doubtful; see the notes after them.", "values": {"electron_mass_mₑ": 14, "electron_masses_by_direction_mₑ": {"along b": 7.5, "along a": 13, "normal to the ab plane": "over 50"}, "electron_density_of_states_mass_mₑ": 11, "effective_density_of_conduction_states_at_300_K_per_cm3": 9.5e+20, "distance_to_the_next_conduction_band_of_its_spin_eV": 0.47, "hole_mass_mₑ": "over 50", "hole_masses_by_direction_mₑ": {"along b": "over 50", "along a": "over 50", "normal to the ab plane": "over 50"}, "hole_density_of_states_mass_mₑ": 25, "effective_density_of_valence_states_at_300_K_per_cm3": 3.1e+21, "distance_to_the_next_valence_band_of_its_spin_eV": 0.13}, "structure": {"cell": {"a": 6.786, "b": 8.448, "c": 4.647, "beta": 100.6}, "sites": [["Yb", "2a", 0, 0, 0], ["Re", "2a", 0, 0.6189, 0], ["Si", "4c", 0.2118, 0.2872, 0.4167], ["O", "2b", 0, 0.2245, 0.5], ["O", "4c", 0.1285, 0.7961, 0.2778], ["O", "4c", 0.1924, 0.4522, 0.2381], ["O", "4c", 0.2325, 0.6428, 0.7872]], "relaxed_in": "r²SCAN", "starting_structure": "a calculated one from the Open Quantum Materials Database"}, "ground_state": {"method": "r²SCAN", "program": "dft", "energy_above_hull_meV_per_atom": 153, "magnetic_order": "antiferromagnetic"}, "notes_on_the_results": {"notes": ["Spin–orbit coupling, which is left out, takes much of r²SCAN's gap, so the real masses may be far from these, and even several times lighter.", "Electrons: 7.55 mₑ along b, 12.9 along a and 1500 normal to the ab plane, with a harmonic mean of 14.2. Their density-of-states mass, with all bands and valleys, is 11.3 mₑ. At the edge's own wavevector, the next band of its spin lies 0.56 eV higher. Among the states within 0.1 eV of the edge, that vertical distance falls to about 0.47 eV.", "Holes: 51 mₑ along b, 53 along a and 1700 normal to the ab plane, with a harmonic mean of 77. Their density-of-states mass, with all bands and valleys, is 24.9 mₑ. At the edge's own wavevector, the next band of its spin lies 0.18 eV lower. Among the states within 0.1 eV of the edge, that vertical distance falls to about 0.13 eV.", "The gap of these bands, 0.28 eV, is well under HSE06's, 0.84, but HSE06 can overstate the gaps of such compounds, so either may be the nearer.", "The real crystal may be a metal, without these band edges.", "The magnetic cell is twice as large as the crystal's primitive cell. That folds the bands, so the next band can be the same one, brought from another wavevector."], "on_the_method": {"known_error": "We have no test on magnets or on bands as narrow as its electrons' and holes', whose masses depend strongly on the functional, and whose real carriers often hop as small polarons."}}, "run_times": {"this_property": ["r²SCAN single point with band energies, 4 runs (22 atoms, 180 k-points, spin-polarised): from 22 s (bands at 67 k-points) to 4.0 min (bands at 320 k-points) on 16 vCPUs, summing to 7.9 min.", "BoltzTraP2, band interpolation and Boltzmann transport (22 atoms, 14 bands, 163 irreducible k-points): 7 s on 4 vCPUs (AMD EPYC).", "Together these used 2.1 vCPU-hours."]}}